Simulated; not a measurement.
{"formula": "AgCuAsS4", "space_group": "I-4", "property": "plasma frequency and Fermi velocity", "method": {"name": "r²SCAN", "program": "The DFT code and BoltzTraP2 26.3.1", "known_error": "In our tests on 28 metals, its plasma frequencies missed the measured ones by 13% in the median and were mostly too high, most of all in the magnets Fe and FeSn, at 1.7 and 2.6 times the measured."}, "notes": ["BoltzTraP2 interpolated the bands from 186 irreducible k-points. The sums over the Fermi surface are at 300 K, without spin–orbit coupling. The plasma frequency is Drude's, unscreened. All electrons are taken to have one mean free path λ, which isn't calculated. Correlations that make electrons heavier are left out.", "These are the figures of the magnetic order that is given, and can change much with that order."], "caution": "The crystal's structure or ground state is in some doubt; see the notes after the results.", "values": {"plasma_frequency_eV": 1.45, "rms_fermi_velocity_1e5_m_per_s": 1.75, "resistivity_times_mean_free_path_1e-16_ohm_m2": 45.6, "lowest_plasma_frequency_eV": 1.23, "highest_plasma_frequency_eV": 1.55, "resistivity_times_mean_free_path_along_best_axis_1e-16_ohm_m2": 41.2, "resistivity_times_mean_free_path_along_worst_axis_1e-16_ohm_m2": 58.0, "spin_polarisation_of_current_percent": -63}, "structure": {"cell": {"a": 5.933, "c": 8.975}, "sites": [["Ag", "2a", 0, 0, 0], ["Cu", "2b", 0, 0, 0.5], ["As", "2c", 0, 0.5, 0.25], ["S", "8g", 0.2063, 0.2581, 0.3744]], "relaxed_in": "r²SCAN", "starting_structure": "a calculated one from the Alexandria database"}, "ground_state": {"method": "r²SCAN", "program": "dft", "energy_above_hull_meV_per_atom": 91, "magnetic_order": "ferromagnetic"}, "notes_on_the_results": {"notes": ["The plasma frequency is 1.55 eV in the ab plane and 1.23 along c, with a root mean square of 1.45.", "The resistivity times λ is 41.2 × 10⁻¹⁶ Ω m² in the ab plane and 58.0 along c, with a harmonic mean of 45.6.", "The mean plasma frequency is 0.63 eV for the majority spin and 1.31 eV for the minority spin, which add in squares. In these sums the two spins have 0.19 and 0.40 states per eV and atom, with root-mean-square velocities of 1.33 and 1.91 × 10⁵ m/s. With one relaxation time, the current's spin polarisation is 63%, in favour of the minority spin.", "The remaining notes are on the crystal's structure and ground state.", "DFT often gives a metal weak moments that the real one lacks, so this one's may not be real."]}, "run_times": {"this_property": ["r²SCAN single point with band energies, 3 runs (7 atoms, 1,024 k-points, spin-polarised): from 24 s (bands at 78 k-points) to 35 s (bands at 320 k-points) on 16 vCPUs (AMD EPYC), summing to 86 s.", "BoltzTraP2, band interpolation and Boltzmann transport, 2 runs (7 atoms, 6 bands): 4 s (78 irreducible k-points) and 4 s (186 irreducible k-points) on 4 vCPUs (AMD EPYC).", "Together these used 23 vCPU-minutes."]}}